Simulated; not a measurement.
{"formula": "Y4Nb2Sn3C3", "space_group": "C2/c", "property": "Mössbauer parameters", "of": {"nucleus": "119Sn"}, "method": {"name": "r²SCAN", "program": "dft", "known_error": "In our tests its isomer shifts missed 27 measured ones by 0.12 mm/s on average, and its splittings were typically a quarter off, and too large for tin(II)."}, "notes": ["The parameters are for atoms at rest. Velocities are for the γ ray of 23.87 keV. The splitting has the sign of eQVzz, for the excited level's tabulated quadrupole moment Q of −132 mb (Stone, IAEA, INDC(NDS)-0833, 2021). A site's number counts its element's sites in the structure's order.", "The isomer shift is against CaSnO₃ or SnO₂, from the density at the nucleus by a straight line that is fitted to the measured shifts of 27 sites. How well it ranks similar crystals hasn't been tested.", "Spin–orbit coupling is left out, which can move the gradients at and beside Sn. In our tests it moved some heavy elements' by next to nothing, and Bi's in Bi₂Se₃ by over half."], "values": {"sites": {"Sn1": {"isomer_shift_mm_per_s": 2.08, "quadrupole_splitting_mm_per_s": 2.14, "Vzz_1e21_V_per_m2": -25.7, "asymmetry": 0.15, "Vzz_axis": "at 90° to its shortest bond (to Sn)"}, "Sn2": {"isomer_shift_mm_per_s": 2.12, "quadrupole_splitting_mm_per_s": 2.17, "Vzz_1e21_V_per_m2": -26.1, "asymmetry": 0.02, "Vzz_axis": "at 89° to its shortest bond (to Sn)"}}, "mean_isomer_shift_mm_per_s": 2.1}, "structure": {"cell": {"a": 10.479, "b": 6.099, "c": 15.171, "beta": 103.85}, "sites": [["Y", "8f", 0.1157, 0.0741, 0.0932], ["Y", "8f", 0.2129, 0.0888, 0.4068], ["Nb", "8f", 0.0625, 0.4126, 0.9273], ["Sn", "4e", 0, 0.8629, 0.25], ["Sn", "8f", 0.1416, 0.4421, 0.2469], ["C", "4c", 0.25, 0.25, 0], ["C", "8f", 0.074, 0.2777, 0.5002]], "relaxed_in": "r²SCAN", "starting_structure": "a calculated one from the Open Quantum Materials Database"}, "ground_state": {"method": "r²SCAN", "program": "dft", "energy_above_hull_meV_per_atom": 82, "magnetic_order": "none"}, "notes_on_the_results": {"notes": ["By Löwdin's projections, Sn1's valence shell holds 1.41 s and 2.89 p electrons, of which the p orbital along the axis of Vzz holds 1.19 electrons, and the two across it 0.85 each on average; Sn2's valence shell holds 1.43 s and 2.88 p electrons, of which the p orbital along the axis of Vzz holds 1.19 electrons, and the two across it 0.84 each on average. These counts move charge from anions to cations, so they compare only between sites with like neighbours, and to about 0.03 electron. In our tests such counts followed large changes of a gradient, but not always those of about 10%. In a few test crystals an s electron was worth about +3.6 mm/s of shift, and a p electron −0.4."]}, "run_times": {"this_property": ["r²SCAN single point with electric field gradients, 2 runs (24 atoms): 32 s (192 k-points) and 51 s (432 k-points) on 16 vCPUs (Intel Xeon).", "r²SCAN single point (24 atoms, 192 k-points): 39 s on 16 vCPUs (Intel Xeon).", "Together these used 33 vCPU-minutes."]}}